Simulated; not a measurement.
{"formula": "Y8CN3", "space_group": "R-3m", "property": "one free layer's structure and bands, and the energy to peel it off the crystal", "method": {"name": "r²SCAN+rVV10", "program": "dft", "known_error": "Layers with moments or a Hubbard U are all but untested against measurement, and in our tests of r²SCAN+rVV10 on others its exfoliation energies lay within the wide scatter of measurements for three crystals and 35% under the one measurement for a fourth, and of gapless layers only graphene has been compared, whose work function it put 0.3 eV too low."}, "notes": ["The layer's values leave out spin–orbit coupling.", "The free layer keeps the order of spins that it has within the crystal, though the crystal as a whole is antiferromagnetic, and no other was tried.", "r²SCAN can give a metal moments that the real one lacks, so the layer's may be false, and so may the bands that it has with them.", "The layer was relaxed with about 14 Å of vacuum between its images, keeping its symmetry, and wasn't tested for distortions or unstable vibrations. Its cell is converged to about 0.3% by its stress, with any steps made between relaxations in fixed cells.", "The space group and the ground state are the bulk crystal's, as are the sizes of the errors in the later notes, though their warnings about the method hold for the layer too."], "caution": "Some of these results are doubtful; see the notes after them.", "structure": {"free_layer": {"layer_group_in_its_standard_setting": "p-3m1", "cell": {"a": 6.982, "b": 6.982, "gamma": 120.0}, "columns": ["element", "x", "y", "height_Å", "moment_within_its_sphere_μB"], "atoms": [["Y", 0.3339, 0.167, -1.358, 0.08], ["Y", 0.833, 0.167, -1.358, 0.08], ["Y", 0.833, 0.6661, -1.358, 0.08], ["Y", 0.3333, 0.6667, -1.295, 0.18], ["Y", 0.6667, 0.3333, 1.295, 0.18], ["Y", 0.167, 0.3339, 1.358, 0.08], ["Y", 0.167, 0.833, 1.358, 0.08], ["Y", 0.6661, 0.833, 1.358, 0.08], ["C", 0.0, 0.0, 0.0, 0.01], ["N", 0.0, 0.5, 0.0, -0.01], ["N", 0.5, 0.0, 0.0, -0.01], ["N", 0.5, 0.5, 0.0, -0.01]], "relaxed_in": "r²SCAN+rVV10"}, "bulk_crystal": {"cell": {"a": 7.069, "c": 17.793}, "sites": [["Y", "6c", 0, 0, 0.2592], ["Y", "18h", 0.1652, 0.8348, 0.5914], ["C", "3a", 0, 0, 0], ["N", "9e", 0.5, 0, 0]], "relaxed_in": "r²SCAN+rVV10", "starting_structure": "a calculated one from the Alexandria database"}}, "values": {"exfoliation_energy_meV_per_Å2": 131.9, "exfoliation_energy_meV_per_atom": 476, "exfoliation_energy_from_a_better_stacking_meV_per_Å2": 135.6, "layer_band_gap_eV": 0.0, "layer_states_at_fermi_level_per_eV_per_atom": 0.78, "layer_work_function_eV": 3.91, "layer_magnetic_order": "ferromagnetic", "layer_net_moment_μB_per_formula_unit": 4.61, "layer_thickness_between_outermost_nuclei_Å": 2.72, "layer_strain_when_freed_percent": -1.2, "layer_spacing_in_the_crystal_Å": 5.93, "shortest_contact_between_layers_Å": 3.83}, "ground_state": {"method": "r²SCAN+rVV10", "program": "dft", "energy_above_hull_meV_per_atom": 52, "magnetic_order": "antiferromagnetic"}, "notes_on_the_results": {"notes": ["By an estimate from runs of rigid layers, the crystal would gain 3.7 meV/Å² by sliding its layers to another stacking.", "The shortest contact between the crystal's layers is Y–Y, which may be partly a chemical bond, unlike those in the van der Waals crystals of our tests.", "The remaining notes are on the crystal's structure and ground state.", "Only some starts reach its moments, and DFT often gives such a metal moments that the real one lacks, so this one's may not be real."]}, "run_times": {"this_property": ["r²SCAN+rVV10 single point, 8 runs (spin-polarised): from 17 s (12 atoms, 64 k-points, cell with vacuum) to 9.7 min (24 atoms, 384 k-points) on 16 vCPUs (AMD EPYC), summing to 35 min.", "r²SCAN+rVV10 relaxation in a fixed cell, 3 runs (12 atoms, 64 k-points, spin-polarised, cell with vacuum): from 13 s (4 steps) to 19 s (3 steps) on 16 vCPUs (AMD EPYC), summing to 48 s.", "r²SCAN+rVV10 single point with band energies (12 atoms, 64 k-points, bands at 57 k-points, spin-polarised, cell with vacuum): 32 s on 16 vCPUs (AMD EPYC).", "Together these used 9.7 vCPU-hours."]}}